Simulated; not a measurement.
{"formula": "VHI4", "space_group": "C2/c", "property": "magnetic ground state among collinear orders", "method": {"name": "r²SCAN+U+rVV10 (U = 1 eV on V)", "program": "dft", "known_error": "On oxides and halides with a U in our tests, it told rightly whether a magnet has a net moment or is an antiferromagnet in 158 of 184, missed measured ordered moments by 0.3 μB on average, and gave an order to 10 of 11 that really have none. Its competing phases and elements may have used any of our builds. Put on one zero, their energies agreed within 0.13 meV per atom in nine of ten, but about one magnetic run in fifty ended in another state."}, "notes": ["The moments are spins alone, and a site's is that within a sphere whose radius is about 0.4 of its atom's shortest bond.", "A label such as I1 counts that element's sites, in the structure's order.", "The values with spin–orbit coupling rest on a further run, with no atom moved and the spins started along c. All the others leave it out.", "In our tests on five chlorides and bromides, the gap in r²SCAN with a U was up to 1.5 eV too narrow.", "With spin–orbit coupling a gap in r²SCAN+U+rVV10 is usually too narrow, so it needn't be nearer the real one than the gap without."], "caution": "Some of these results are doubtful; see the notes after them.", "values": {"magnetic_order": "ferromagnetic", "kind_of_order_is_decided_in_this_method": false, "net_moment_μB_per_formula_unit": 2.0, "magnetisation_T": 0.1, "site_moments_μB": {"V": 2.03, "I1": -0.06}, "with_spin_orbit": {"sizes_of_spin_moments_μB": {"V": 2.04}, "net_spin_moment_μB_per_formula_unit": 2.01}, "without_it_on_the_same_k_points": {"sizes_of_spin_moments_μB": {"V": 2.03}, "net_spin_moment_μB_per_formula_unit": 2.0}, "list_of_orders": [{"order": "parallel spins", "energy_meV_per_magnetic_atom": 0}, {"order": "spins opposed in none of the V–V pairs at 4.01 Å, none at 6.51 Å and all at 9.15 Å", "energy_meV_per_magnetic_atom": 0.0}, {"order": "spins opposed in none of the V–V pairs at 4.01 Å, all at 6.51 Å and half at 9.15 Å", "energy_meV_per_magnetic_atom": 1.5}, {"order": "spins opposed in 1/4 of the V–V pairs at 4.01 Å, none at 6.51 Å and 3/4 at 9.15 Å", "energy_meV_per_magnetic_atom": 6.5}, {"order": "spins opposed in all of the V–V pairs at 4.01 Å, all at 6.51 Å and half at 9.15 Å", "energy_meV_per_magnetic_atom": 26}]}, "structure": {"cell": {"a": 6.509, "b": 19.51, "c": 7.042, "beta": 91.71}, "sites": [["V", "4e", 0, 0.0492, 0.25], ["H", "4e", 0, 0.6467, 0.25], ["I", "8f", 0.2385, 0.0489, 0.5855], ["I", "8f", 0.2475, 0.1523, 0.1042]], "relaxed_in": "r²SCAN+U+rVV10 (U = 1 eV on V)", "starting_structure": "a calculated one from the Alexandria database"}, "ground_state": {"method": "r²SCAN+U+rVV10", "program": "dft", "energy_above_hull_meV_per_atom": 62}, "notes_on_the_results": {"notes": ["By their coarse meshes of k-points, the list's energies can be several meV off.", "The magnetic order is undecided, since the lowest states are too close to rank with confidence. One of them has opposed spins and no net moment, and the values are for another.", "This is the lowest state found from 11 collinear starts. The list's distances and energies, per V, are from rougher runs with fewer k-points, on the structure relaxed from parallel spins. With the full k-points, and relaxed only where that promised a gain, the best other state lies within 0.1 meV per V of it. In the rougher runs, an opposed order at +1.5 meV per V has a gap in r²SCAN+U+rVV10 that is 0.15 eV wider than parallel spins'. The list leaves out further states, from +12.9 up.", "The electrons with a U may settle in several states, and this is the lowest that a search found in this cell."]}}